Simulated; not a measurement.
{"formula": "K3Ni2F7", "space_group": "I4/mmm", "property": "band gap", "method": {"name": "HSE06, without phonons or spin–orbit coupling", "program": "dft", "known_error": "In our tests on 44 magnetic insulators of 3d metals, HSE06 missed the measured gap, mostly an edge of absorption, by 0.7 eV on average, and was usually too wide."}, "notes": ["Whether the gap is direct is judged in the zone of the magnetic cell, which is twice as large as the crystal's primitive cell and folds its bands.", "Excitations within a partly filled d shell can absorb light far below this gap.", "The remaining notes are on the crystal's structure and ground state.", "r²SCAN+U can choose the wrong magnetic order, or give one to a crystal that really has none."], "structure": {"cell": {"a": 4.015, "c": 21.018}, "sites": [["K", "2a", 0, 0, 0], ["K", "4e", 0, 0, 0.1845], ["Ni", "4e", 0, 0, 0.4038], ["F", "2b", 0, 0, 0.5], ["F", "4e", 0, 0, 0.3089], ["F", "8g", 0, 0.5, 0.095]], "relaxed_in": "r²SCAN+U (U = 2.4 eV on Ni)", "starting_structure": "a calculated one from the Materials Project"}, "values": {"band_gap_eV": 6.3, "gap_type": "indirect, but nearly direct", "least_direct_gap_eV": 6.32, "sizes_of_the_largest_moments_within_atomic_spheres_μB": {"Ni": 1.74}}, "ground_state": {"method": "r²SCAN+U", "program": "dft", "energy_above_hull_meV_per_atom": 0, "band_gap_eV": 5.2, "magnetic_order": "antiferromagnetic"}, "run_times": {"this_property": ["HSE06 single point with band energies (24 atoms, 20 k-points, bands at 4 k-points, spin-polarised): 48 s on 16 vCPUs (AMD EPYC)."]}}